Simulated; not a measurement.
{"formula": "ZrNi6Zn5", "space_group": "P2/m", "property": "relaxed structure and formation energy", "method": {"name": "r²SCAN", "program": "dft", "known_error": "On alloys and other crystals with few anions or none in our tests, it missed measured formation enthalpies by 0.05 eV per atom and volumes by 1.5% on average. Its competing phases and elements may have used any of our builds. Put on one zero, their energies agreed within 0.13 meV per atom in nine of ten, but about one magnetic run in fifty ended in another state."}, "notes": ["A learned potential took the relaxation's first steps, and DFT finished it. No distortion of lower symmetry was looked for, except any that an order of spins or orbitals brings, so the crystal may be unstable against one.", "The hull is built from a list of measured and predicted phases of these elements, in the same method. Most of those were relaxed by a learned potential and then loosely by DFT, which in a few left the potential's cell as it was.", "In our tests the cohesive energies of 22 transition metals missed by 0.4 eV per atom on average, and a compound carries its elements' errors in proportion.", "The states at the Fermi level are averaged over about 0.1 eV.", "A label such as Ni1 counts that element's sites, in the structure's order.", "The formation energy is relative to ω-Zr (lower in r²SCAN than its usual form), ferromagnetic fcc Ni and hcp Zn.", "Our list of phases has no other structure of this formula, so none was compared."], "structure": {"cell": {"a": 4.272, "b": 5.522, "c": 6.363, "beta": 98.89}, "sites": [["Zr", "1a", 0, 0, 0], ["Ni", "2j", 0.5, 0.265, 0], ["Ni", "4o", 0.1536, 0.2591, 0.342], ["Zn", "1b", 0, 0.5, 0], ["Zn", "2m", 0.3581, 0, 0.6644], ["Zn", "2n", 0.3472, 0.5, 0.6711]], "relaxed_in": "r²SCAN", "before_relaxation": {"source": "a calculated one from the Alexandria database", "space_group": "P2/m", "cell": {"a": 4.236, "b": 5.807, "c": 6.429, "beta": 102}, "sites": [["Zr", "1a", 0, 0, 0], ["Ni", "2j", 0.5, 0.2657, 0], ["Ni", "4o", 0.152, 0.2591, 0.3415], ["Zn", "1b", 0, 0.5, 0], ["Zn", "2m", 0.3565, 0, 0.6656], ["Zn", "2n", 0.3494, 0.5, 0.6705]]}}, "values": {"formation_energy_eV_per_atom": -0.266, "energy_above_hull_meV_per_atom": 50, "cohesive_energy_eV_per_atom": 3.68, "band_gap_eV": 0.0, "states_at_fermi_level_per_eV_per_atom": 0.43, "unenhanced_sommerfeld_coefficient_mJ_per_K2_per_mol_of_atoms": 1.02, "density_g_per_cm3": 8.63, "volume_Å3_per_atom": 12.36, "magnetic_order": "none", "dimensions_of_bonding": 3, "is_polar": false, "nearest_neighbours_Å": {"Ni–Zn": 2.46, "Zr–Ni": 2.59}, "neighbours": {"Zr": "8 Ni (4 at 2.59 and 4 at 2.60 Å) and 6 Zn (2 at 2.76, 2 at 2.81 and 2 at 3.20 Å)", "Ni1": "6 Zn (2 at 2.46, 2 at 2.50 and 2 at 2.58 Å), 2 Zr at 2.59 Å and 4 Ni (1 at 2.60, 2 at 2.81 and 1 at 2.93 Å)", "Ni2": "7 Zn at 2.51 to 2.61 Å, 4 Ni at 2.57 to 2.86 Å and 1 Zr at 2.60 Å", "Zn1": "8 Ni (4 at 2.50 and 4 at 2.55 Å), 2 Zn at 2.75 Å and 2 Zr at 2.76 Å [cuboctahedron]", "Zn2": "8 Ni at 2.53 to 2.61 Å, 3 Zn (1 at 2.58 and 2 at 2.76 Å) and 2 Zr at 2.81 and 3.20 Å", "Zn3": "8 Ni (2 at 2.46, 4 at 2.51 and 2 at 2.53 Å) and 4 Zn (1 at 2.71, 1 at 2.75 and 2 at 2.76 Å) [cuboctahedron]"}, "lowest_mixture_of_other_formulas": [{"formula": "NiZn", "space_group": "P4/mmm", "share_of_atoms": 0.5, "formation_energy_eV_per_atom": -0.254, "structure_is_from": "the Materials Project"}, {"formula": "ZrNi2Zn3", "space_group": "P6/mmm", "share_of_atoms": 0.25, "formation_energy_eV_per_atom": -0.357, "structure_is_from": "Alexandria"}, {"formula": "ZrNi4Zn", "space_group": "F-43m", "share_of_atoms": 0.25, "formation_energy_eV_per_atom": -0.399, "structure_is_from": "the Materials Project"}], "energy_above_that_mixture_meV_per_atom": 50}, "notes_on_the_results": {"notes": ["No lower state came from starting with parallel spins."]}, "run_times": {"relaxation_and_ground_state": ["The learned potential PET-OMat, first guess at the structure, which DFT may not use (12 atoms): 6 s on 4 vCPUs (AMD EPYC).", "r²SCAN single point, 2 runs (12 atoms): 19 s (240 k-points, light settings) and 28 s (60 k-points, spin-polarised) on 4 vCPUs (Intel Xeon).", "r²SCAN single point, 3 runs (12 atoms): from 11 s (600 k-points) to 16 s (240 k-points, spin-polarised, light settings) on 16 vCPUs (Intel Xeon), summing to 40 s.", "r²SCAN relaxation (12 atoms, 270 k-points, 6 steps): 13 s on 16 vCPUs (Intel Xeon).", "r²SCAN single point with band energies (12 atoms, 288 k-points, bands at 416 k-points): 26 s on 16 vCPUs (Intel Xeon).", "Together these used 25 vCPU-minutes."]}}